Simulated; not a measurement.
{"formula": "GeAs2O4", "space_group": "P2_1/c", "property": "point defect", "of": {"defect": "Cl on O's site", "site": ["O", "4e", 0.4613, 0.1056, 0.7471]}, "method": {"name": "r²SCAN supercell at one k-point, searched from several starting structures in PBEsol, relaxed in VASP, given its energies by single points in our DFT code, corrected for its size, and set against HSE06's band edges", "program": "VASP 6.6.1 for the supercells' structures, with our DFT code for their energies, our DFT code for the band edges and the permittivity, and pydefect 0.10.1 for the correction", "known_error": "Twenty donors' levels were 0.15 eV from measured ones on average, but the seven deeper than 0.1 eV were 0.4 off and the worst 1.4; formation energies were 0.5 eV off for Schottky and Frenkel pairs, nearly all in halides, and a like calculation of neutral oxygen vacancies was 0.8 eV off. All those tests but the oxygen vacancies' had VASP's energies for the supercells, and not our DFT code's. The cells weren't relaxed again in our DFT code, which would usually change the energies only slightly. A capture's relaxation and emission peak are more sensitive to that."}, "notes": ["The remaining notes are on the crystal's structure and ground state.", "The gap in r²SCAN is typically 20 to 30% too narrow, by our tests."], "caution": "Some of these results are doubtful; see the notes after them.", "values": {"host_band_gap_eV": 3.98, "stable_charges": [1, -1], "further_charges_may_be_stable": true, "transition_levels": [{"charges": "+1/-1", "above_valence_band_eV": 2.1, "below_conduction_band_eV": 1.89}], "formation_energy_with_fermi_level_at_valence_band_top_eV": {"+1": -0.53, "0": 1.61, "-1": 3.66}, "formation_energy_with_fermi_level_in_mid_gap_eV": 1.47, "growth_for_these_energies": {"favours_the_defect": "most", "chemical_potentials_from_elements_at_0_K_eV": {"Cl": -1.2, "O": -2.11}, "in_equilibrium_with": ["the phases into which the crystal would decompose, in its place", "elemental As", "Cl₂ gas at 1000 K and 1 bar", "solid As₂O₃ from the Materials Project"]}, "capture_of_a_carrier": {"charge_before": -1, "captures": "hole", "zero_phonon_line_eV": 2.06, "relaxation_energy_eV": null, "mean_phonon_energy_meV": null, "huang_rhys_factor": null, "classical_barrier_to_nonradiative_capture_eV": null, "emission_peak_if_radiative_eV": null, "emission_width_at_300_K_eV": null}}, "structure": {"cell": {"a": 6.948, "b": 11.802, "c": 5.835, "beta": 110.27}, "sites": [["Ge", "4e", 0.0034, 0.1766, 0.4376], ["As", "4e", 0.2713, 0.5867, 0.7144], ["As", "4e", 0.3775, 0.1403, -0.0005], ["O", "4e", 0.1661, 0.703, 0.5212], ["O", "4e", 0.1737, 0.2269, 0.8097], ["O", "4e", 0.2173, 0.0172, 0.972], ["O", "4e", 0.4613, 0.1056, 0.7471]], "relaxed_in": "r²SCAN", "starting_structure": "a guess, made by putting other elements into another crystal's structure, and relaxing or resizing it with learned potentials"}, "ground_state": {"method": "r²SCAN", "program": "our DFT code", "energy_above_hull_meV_per_atom": 147, "magnetic_order": "none"}, "notes_on_the_results": {"notes": ["Charges from +1 to −3 were calculated, in a supercell of 84 atoms whose images lie 10.5 Å apart. There, at one mean-value k-point, away from Γ, VASP relaxed 22 defect structures with PBEsol, and then, with r²SCAN, the best at each charge that the defect held. A relaxation stops, often at its first step in the second functional, once it is predicted to gain under 4 meV more in the first or 8 meV in the second, and that gain is counted. One that runs out of steps may have up to 50 meV left. The size correction (after Kumagai and Oba) uses a static permittivity of 7.8 to 16.6 by axis. Of three sites it is on the one that is lowest at a charge of +1, by 0.36 and 0.66 eV in PBEsol. Its other charges were started only there, and on another site its levels may differ. Of the four sites that O has, only three were calculated.", "Aligned by the mean electrostatic potential, HSE06's valence-band top lies 0.36 eV below r²SCAN's, and its conduction-band bottom 0.37 eV above r²SCAN's, whose gap is 3.25 eV with the supercell's settings. Unless it is said below, a deep level stays put while those edges move, so its depth changes by that edge's shift.", "The formation energies and levels are from single points in our DFT code with r²SCAN, at the same k-point, on the structures that VASP relaxed: the perfect cell's and the defect's at charges of +1, 0, −1, −2 and −3. The elements' energies are our DFT code's too, as the chemical potentials are. The structures, the spins, the orbitals that decide which states count and the relaxation that follows a capture are VASP's. So are r²SCAN's own gap and band edges above, and the energy by which the perfect crystal traps a carrier, which therefore compares only roughly with the energies here.", "The level (+1/−1) takes more than one electron at once, but there the charge 0 lies 0.04 eV higher, so near that a negative U isn't shown.", "At a charge of +1, it has 2 As at 2.35 to 2.86 Å, where O had 2 As at 1.81 Å, and lies 0.6 Å off the site, and one As atom has moved 1.0 Å away from the defect's site. At a charge of −1, it has 2 As at 2.57 to 2.64 Å, 1 Ge at 2.71 Å and 3 O at 2.93 to 3.13 Å, where O had 2 As at 1.81 Å and 1 O at 2.69 Å (of which 1 As is now 3.27 Å away), and lies 1.5 Å off the site, and one As atom has moved 0.7 Å off its site. At a charge of −3, it has 2 As at 2.39 to 2.66 Å and 1 Ge at 2.68 Å, where O had 2 As at 1.81 Å (of which 1 As is now 3.19 Å away), and lies 1.6 Å off the site, and one As atom has moved 1.0 Å towards the defect's site.", "These energies put the crystal 147 meV per atom above its competing phases of other formulas, so it is taken as level with them, which narrows the chemical potentials' range or fixes them.", "At a charge of −1 the defect can capture a hole from the valence-band top, which frees 2.06 eV. The energy that the atoms then give to phonons is uncertain, since before they move the captured carrier may lie partly in a band, so it isn't given, and nor is what follows from it. Any error in HSE06's gap passes into these energies. This capture is at the level (0/−1), 2.06 eV above the valence-band top and 1.92 eV below the conduction-band bottom. That isn't among the levels above, since the state at a charge of 0 misses being stable by 0.04 eV where it comes nearest. In that state, with one unpaired electron and 70% of the atoms' spin on one As, it has 1 As at 2.36 Å, where O had 2 As at 1.81 Å (of which 1 As is now 3.15 Å away), and lies 1.1 Å off the site. The hole is taken from its band's edge, though by this method it first traps itself in this crystal, by 0.59 eV, which would lower the zero-phonon line by as much.", "At a charge of −3 at least one starting structure didn't settle, or rearranged the whole cell, and is left out.", "At a charge of −3, but for the move of the conduction-band bottom to HSE06's, electrons are bound hardly more deeply than in the perfect crystal, if at all, and may lie on the host. So that charge isn't counted. Whether a charge more negative than −1 is stable isn't known, since that turns on an energy that this method can't give.", "These numbers aren't settled, and are only for information. With the Fermi level at the valence-band top, the formation energy came out at 7.06 eV at a charge of −2 and 9.53 eV at −3. Counted from the valence-band top, the runs put the level (−1/−3) at 2.93 eV.", "Cl₂ and O₂ are taken as no richer than at 1000 K and 1 bar, and all else is at 0 K. With the Fermi level less than 0.53 eV above the valence-band top, or less than 0.32 eV below the conduction-band bottom, its energy is below zero, so it would form until it had pushed the Fermi level back. No growth is in equilibrium with so unstable a crystal. Its own atoms' chemical potentials are on average 0.15 eV higher than those that are used, and one element's may be many times that, which would shift the formation energies, but not the levels. The supercell's shape and volume were held, and the strain around this Cl reaches its images, so the formation energies may be too high or too low.", "Only the nearest neighbours are listed, so longer bonds may be left out. HSE06 often makes so wide a gap too narrow, by a few tenths of an eV or, in the widest, by over 2 eV, so levels may lie further from one edge or both than is given, and one just inside the true gap may be missed. The edges' error also passes into the formation energies of charged states, and of those with a shallow or localised carrier."]}, "run_times": {"this_property": ["Our DFT code, r²SCAN single point (28 atoms, 24 k-points): 35 s on 4 vCPUs (Intel Xeon).", "Our DFT code, HSE06 single point with band energies (28 atoms, 12 k-points, bands at 4 k-points): 1.8 min on 16 vCPUs (AMD EPYC).", "Our DFT code, r²SCAN single point with band energies (28 atoms, 48 k-points, bands at 4 k-points): 14 s on 16 vCPUs (Intel Xeon).", "Our DFT code, r²SCAN DFPT Γ-point phonons, permittivity and Born charges with their ground state (28 atoms, 24 k-points, further k-points of its own for the field's response): 50 s on 16 vCPUs (AMD EPYC).", "pydefect, finite-size charge corrections, 25 runs: 2 to 4 s each on 4 vCPUs, summing to 71 s.", "Our DFT code, r²SCAN single point, 6 runs (84 atoms, 1 k-point): from 57 s to 3.9 min (spin-polarised) on 4 vCPUs (Intel Xeon), summing to 14 min.", "Its runs, timed or not, include those on the perfect crystal, and any on an element, but not those behind its hull of competing phases."]}}